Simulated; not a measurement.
{"formula": "VNiGa", "space_group": "P6_3/mmc", "property": "magnetic ground state among collinear orders", "method": {"name": "r²SCAN", "program": "dft", "known_error": "On metals of V to Ni other than oxides and halides in our tests, it told rightly whether a magnet has a net moment or is an antiferromagnet in 82 of 96, made strong magnets' net moments 14% too large on average, and gave moments to 13 of 22 that have no magnetic order. Its competing phases and elements may have used any of our builds. Put on one zero, their energies agreed within 0.13 meV per atom in nine of ten, but about one magnetic run in fifty ended in another state."}, "notes": ["The moments are spins alone, and a site's is that within a sphere whose radius is about 0.4 of its atom's shortest bond.", "Plain r²SCAN's moments in the antiferromagnetic metals that we tested were about right where the measured ones are large, but 1 to 2 μB too high where those are about 2 μB or less. Plain r²SCAN also gives moments, small or large, to many metals that have no magnetic order.", "r²SCAN's large moments on V made several metals' volumes over 5% too large in our tests."], "caution": "Some of these results are doubtful; see the notes after them.", "values": {"magnetic_order": "antiferromagnetic", "kind_of_order_is_decided_in_this_method": true, "net_moment_μB_per_formula_unit": 0.0, "site_moments_μB": {"V": [1.53, -1.53]}, "list_of_orders": [{"order": "the ground state's order (spins opposed in all of the V–V pairs at 2.56 Å, 1/3 at 4.12 Å and 2/3 at 7.14 Å)", "energy_meV_per_magnetic_atom": -145}, {"order": "spins opposed in all of the V–V pairs at 2.56 Å, none at 4.12 Å and none at 7.14 Å", "energy_meV_per_magnetic_atom": -141}, {"order": "spins opposed in all of the V–V pairs at 2.56 Å, 2/3 at 4.12 Å and 2/3 at 7.14 Å", "energy_meV_per_magnetic_atom": -135}, {"order": "spins opposed in all of the V–V pairs at 2.56 Å, 2/3 at 4.12 Å and 1/3 at 7.14 Å", "energy_meV_per_magnetic_atom": -120}, {"order": "parallel spins (0.4 μB on V)", "energy_meV_per_magnetic_atom": 0}]}, "structure": {"cell": {"a": 4.146, "c": 5.163}, "sites": [["V", "2a", 0, 0, 0], ["Ni", "2c", "1/3", "2/3", 0.25], ["Ga", "2d", "1/3", "2/3", 0.75]], "relaxed_in": "r²SCAN", "starting_structure": "a calculated one from the Alexandria database"}, "ground_state": {"method": "r²SCAN", "program": "dft", "energy_above_hull_meV_per_atom": 0}, "notes_on_the_results": {"notes": ["By their coarse meshes of k-points, the list's energies can be several meV off.", "Spins are opposed in all of the V–V pairs at 2.58 Å.", "This is the lowest state found from ten collinear starts. The list's distances and energies, per V, are from rougher runs with fewer k-points, on the structure relaxed from parallel spins. With the two compared states relaxed and with the full k-points, this state lies 165 meV per V below parallel spins. The list leaves out further states, from −28 up.", "In its magnetic order, a distortion strains the crystal by up to 0.7% and shifts atoms by up to 0.03 Å, which is averaged out in the structure that is given."]}}